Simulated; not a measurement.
{"material": "amorphous Ge₂₉As₂₂Te₄₉", "nominal_atomic_percent": {"As": 22.0, "Ge": 29.0, "Te": 49.0}, "how_its_cells_were_made": "A learned potential (a NEP) cooled 6 melts of about 100 atoms (starting temperature 1200 K) at 0.7 K/ps, under 0.3 GPa, and another, PET-MAD, annealed them. VASP, in r²SCAN+rVV10 without spin, then relaxed each glass's atoms and volume at 0 K. The melts were cooled under a load, which was chosen to bring six trial glasses near their measured densities. So fast a quench leaves more disorder than a real glass has, and the composition may really crystallise or unmix.", "cells": 6, "density": {"method": "The volume that VASP's r²SCAN+rVV10 gave after the learned potential's quench.", "known_error": "It was about 4% under the measured density in 32 chalcogenide glasses and films.", "g_per_cm3": 5.33}, "thermal_conductivity": {"method": "Calculated by the harmonic theory of Allen and Feldman, in r²SCAN+rVV10 without spin, by our plane-wave PAW DFT code. That relaxed each cell's atoms again at its volume, to 0.003 eV/Å, and found its force constants by perturbation theory, at 300 eV and Γ. They were interpolated to 4×4×4 wavevectors, with the long-ranged forces of the Born charges. Those forces are left out in cells 1, 2, 3, 5 and 6, where the filled and empty levels at that k-point, which may be a defect's, lie within 0.5 eV, and the levels there are smeared by 0.05 eV. A mode's diffusivity sums its couplings to the others by the heat flux, and we gave that sum's delta function a Gaussian's standard deviation of 0.33 to 0.34 meV, which is four spacings of the lower half of the modes. The modes have Bose–Einstein statistics, and the structure is frozen at every temperature. Anharmonicity, the long free paths of sound waves, any electrons' heat and a film's interfaces are left out.", "known_error": "It usually reads low, and it failed its check on changes. For about 35 chalcogenide glasses and films at room temperature, it gave a median of about 0.75 of the measured value, and 0.6 to 1.15 for eight in ten. Most bulk selenides read about 0.7, as did Ge₂Sb₂Te₅, the best-measured film, while one laboratory's films and two Te-rich glasses mostly read high. It followed the changes among bulk Ge–Ga–Se glasses, but among like tellurides it did worse than assuming none. Other temperatures are unchecked, and many such glasses soften or crystallise below 600 K.", "numerical_tests": "In tests on about ten chalcogenide cells, another k-point moved the value at 300 K by up to 4%, and the recommended 500 eV by about 1% at most. Leaving out the Born charges' forces lowered it by 2 to 6%. VASP's force constants, with our own sum, gave 7% more in one cell. Twice the atoms moved GeSe₂'s by −1 ± 3%.", "cautions": ["Some of these results are doubtful; see the notes after them."], "at_300_k_w_per_m_k": 0.142, "its_standard_error_over_the_cells": 0.003, "by_cell_at_300_k_w_per_m_k": {"1": 0.131, "2": 0.144, "3": 0.134, "4": 0.14, "5": 0.153, "6": 0.148}, "thermal_diffusivity_at_300_k_mm2_per_s": 0.111, "by_temperature_w_per_m_k": {"100 K": 0.132, "150 K": 0.138, "200 K": 0.14, "250 K": 0.141, "300 K": 0.142, "400 K": 0.142, "500 K": 0.143, "600 K": 0.143}, "notes_on_the_results": {"cautions": ["In cells 4 and 5, some interpolated modes away from Γ are imaginary, and are left out."]}}, "minimum_thermal_conductivity": {"method": "Cahill and Pohl's formula, for comparison, with the speeds of sound from Voigt's averages of VASP's r²SCAN+rVV10 elastic constants. For those a learned potential proposed how the ions follow a strain.", "known_error": "It reads high. For about 35 chalcogenides, the value at 300 K was a median 1.3 times the measured one, and 1.1 to 2.1 for eight in ten. Such cells' Young's moduli average about 14% under the measured ones, so the speeds are probably a little low.", "longitudinal_and_transverse_speeds_km_per_s": [2.42, 1.33], "at_300_k_w_per_m_k": 0.28, "at_high_temperature_w_per_m_k": 0.29}, "thermodynamics": {"method": "Our harmonic sums over the same r²SCAN+rVV10 modes of our DFT code, at constant volume.", "known_error": "They weren't checked against measurements. They leave out anharmonicity, expansion, the glass transition and the configurational entropy.", "heat_capacity_j_per_g_k": {"100 K": 0.188, "150 K": 0.217, "200 K": 0.23, "250 K": 0.236, "300 K": 0.24, "400 K": 0.244, "500 K": 0.246, "600 K": 0.247}, "vibrational_entropy_at_300_k_j_per_k_and_mole_of_atoms": 44.3, "zero_point_energy_mev_per_atom": 22.7}, "vibrations": {"method": "Our sums over the same harmonic r²SCAN+rVV10 modes and Allen–Feldman diffusivities of our DFT code, with the cells pooled. A participation ratio is 1 where all atoms share a mode's energy equally.", "known_error": "They weren't checked against measurements. In four cells of various glasses, VASP's wavenumbers agreed within about 5 cm⁻¹ (root mean square). So small a cell describes the lowest band poorly, and overstates a localised mode's participation ratio.", "columns": ["per cent of the modes", "their mean diffusivity in mm²/s", "per cent of the conductivity at 300 K", "their mean participation ratio at Γ", "per cent of the infrared intensity at Γ, by the Born charges of cell 4"], "by_wavenumber_per_cm": {"0 to 20": [2.2, 0.571, 12.0, 0.3, 1.2], "20 to 40": [9.6, 0.285, 25.7, 0.42, 5.4], "40 to 60": [13.8, 0.193, 24.9, 0.43, 7.6], "60 to 80": [13.7, 0.144, 18.4, 0.44, 8.5], "80 to 100": [10.3, 0.093, 8.9, 0.39, 8.1], "100 to 120": [5.4, 0.045, 2.2, 0.23, 5.1], "120 to 140": [5.2, 0.029, 1.4, 0.16, 11.2], "140 to 160": [5.3, 0.026, 1.2, 0.14, 13.3], "160 to 180": [5.8, 0.02, 1.0, 0.12, 10.1], "180 to 200": [7.6, 0.021, 1.4, 0.13, 7.3], "200 to 220": [8.1, 0.021, 1.5, 0.14, 12.2], "220 to 240": [7.5, 0.018, 1.2, 0.12, 6.9], "240 to 260": [4.5, 0.009, 0.3, 0.06, 2.5], "260 to 280": [0.9, 0.002, 0.0, 0.04, 0.6]}}, "run_times": ["r²SCAN+rVV10 relaxation, perturbation theory and Allen–Feldman sums in our DFT code, 5 runs (100 atoms): 934 to 1,157 s each on 16 vCPUs (AMD EPYC).", "r²SCAN+rVV10 relaxation, perturbation theory with a field and Allen–Feldman sums in our DFT code (100 atoms): 1,197 s on 16 vCPUs (AMD EPYC)."]}